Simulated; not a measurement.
{"film": "amorphous In–Ga–Zn oxide (In:Ga:Zn = 1:3:2)", "defect": "one H in an oxygen vacancy", "method": "Plane-wave PAW DFT in VASP 6.6.1, with the potentials In_d, Ga_d_GW, Zn, O and H, at 450 eV, in a periodic amorphous cell of about 72 metal atoms, made self-consistent at the one k-point (¼, ¼, ¼). Each run begins with a rough one in PBEsol, which in a charged cell gives a BRMIX warning, as it starts from neutral atoms. Every run is a single point at a structure that r²SCAN relaxed in our DFT code, in a cell that a learned potential had quenched. A defect's structure is a minimum from a search about one site. It needn't be the lowest there, nor its charge the stable one. The cell has one defect for about 100 O, and a uniform background cancels any charge. Its O are matched to the perfect film's by the least movement, which also names any vacant site, and a distance from the defect is from the nearest of that site and its H. r²SCAN and LAK are meta-GGAs, and HSE06 is a screened hybrid. A shift is a core electron's binding energy, as XPS sees it, less its element's mean in the perfect cell. An initial-state shift has no hole, and is that of the depth of r²SCAN's 1s level, for the metals too. A shift with the hole comes from the cost in total energy of taking an electron from one atom's O 1s, In 3d, Ga 2p or Zn 2p shell and out of the cell, while the valence electrons relax, without spin, and the atoms and the other core electrons are held. That cost less the 1s level's depth is set against its mean over eight O, or two atoms of that metal, drawn at random from the perfect cell, and the difference is added to the initial-state shift. A defect's cell is aligned with the perfect one on the levels of the half of the atoms that lie furthest from the defect. The atoms described are any hydroxyl's O, the nearest metal to any H on metal and, where electrons are trapped, the nearby metal or pair of metals whose spheres gain most s electrons in r²SCAN. Beside an H, those must also match the metals that hold the electrons in our DFT code. If that leaves no O or no metal, the most changed one is added, which is that within 4 Å whose 1s level the defect moves most, up or down. In, Ga and Zn count as bonded to O within 2.65, 2.35 and 2.5 Å, and to H within 2.45, 2.2 and 2.25, and H to O within 1.3.", "film's_making": "The film is modelled by 8 cubic, periodic and stoichiometric cells of 168 atoms, with no surface and no hydrogen of their own. A learned potential cooled each from a melt, at 10 K/ps from 1,900 to 700 K, at no pressure. r²SCAN relaxed the cells to zero pressure, though a cube keeps a shear stress of about 1 GPa, and aged them: it put a vacancy (neutral, and +2) or a proton at each O, or a hydride beside each metal atom, relaxed, undid that and relaxed again, and kept any form that was over 0.04 eV lower with no O–O or metal–metal bond. A wider search can still find lower ones. A sputtered or ALD film isn't made so, and its structure may differ.", "known_errors": "An initial-state shift can have the wrong sign beside a defect: in our first 450 or so defects, r²SCAN's hole added 0.4 to 1.0 eV at a hydroxyl, and took 0.3 to 1.0 eV from a metal with trapped electrons, 0.2 ± 0.1 from a hydride's metal and 0.1 ± 0.2 from an O beside a vacancy. Beside a charged defect that was alone, with no free carriers, the shifts would be roughly 0.2 eV higher for each positive charge and lower for each negative one, which can be 100% of them, and that isn't added. The few drawn atoms leave the zero of the shifts with a hole unsure by about 0.04 eV, or 8% of a shift of 0.5 eV. In five defects' cells, a cutoff of 600 eV or four k-points moved r²SCAN's shifts by at most 0.01 eV, or 2% of their mean size. Between gases, such shifts were within about 5% of those of PySCF with all electrons, though each metal had only two or three gases. No larger cell was tried, and no second code has repeated a film.", "lab_check": "Against hydroxyls' measured O 1s shifts in eight crystalline hydroxides and oxyhydroxides, r²SCAN's were 14% (0.16 eV) off on average, mostly too small, which passes our bar of 25%. LAK's and HSE06's were 12% off. In amorphous InGaZnO₄, ZnGa₂O₄ and ZnAl₂O₄, seven separations of O 1s from a metal's line, less the same in that metal's own oxide, were 92% (0.23 eV) off in r²SCAN, which misses that bar, though the sources themselves scatter by 0.1 to 0.3 eV. The shifts of metal–metal bonds in GaSe and InSe had the right sign and were 33% too small, but are too few for a test. No shift at a vacancy or a hydride was checked.", "series": "XPS shifts: single H atoms in oxygen vacancies in amorphous In–Ga–Zn oxide (In:Ga:Zn = 1:3:2)", "cell": {"name": "cell 4, site 145", "atoms_with_no_defect": "In12 Ga36 Zn24 O96", "side_Å": 12.92, "film's_density_g/cm³": 5.48}, "charge": "+1", "hydrogen_is": "H on metal", "metals_about_the_vacant_site_in_the_perfect_film": "In2Ga", "atoms_within_4_Å_of_the_defect_or_described_below,_by_their_numbers_in_this_cell,_xyz_in_Å": "the vacant site: -0.09 -0.11 0.07; H 167: 0.00 0.00 0.00; Ga 46: 0.95 0.52 1.44; In 1: -0.63 1.66 -1.00; In 4: 0.64 -1.89 -1.04; O 122: -0.48 1.90 1.36; O 108: 2.34 -0.30 0.41; O 123: -1.30 -1.43 -1.59; O 112: 1.62 2.11 -1.31; O 125: -2.66 1.34 -0.28; O 95: 1.76 -0.73 -2.31; Ga 38: 2.65 0.52 -1.33; O 158: 0.99 -0.57 2.92; Ga 24: -2.52 -2.08 -0.36; O 148: -0.81 0.90 -2.96; Ga 16: -2.33 1.79 1.48; O 113: -3.03 -1.22 1.19; O 116: 2.00 2.12 1.86; O 153: 1.44 -3.34 0.12; O 77: -1.56 -3.38 0.56; Ga 44: -1.59 -0.78 -3.29", "atoms": [{"line": "O 1s of atom 122", "is": "the most changed O within 4 Å", "neighbours_(and_how_many_O_each_metal_has)": "Ga at 1.86 Å (4 O), Ga at 1.99 Å (4 O), Zn at 2.00 Å (4 O), In at 2.38 Å (5 O)", "from_the_defect_Å": 2.38, "in_the_perfect_film": "Ga at 1.83 Å (4 O), Zn at 1.94 Å (4 O), Ga at 2.07 Å (5 O), In at 2.43 Å (6 O)", "moved_from_there_Å": 0.14, "initial-state_shift_in_r²SCAN_eV": 0.78, "of_which_the_change_from_the_perfect_film_eV": 0.6, "shift_with_the_hole_eV": {"r²SCAN": 0.55, "LAK": 0.56, "HSE06": 0.56}}, {"line": "Ga 2p of atom 46", "is": "the nearest metal to an H on metal", "neighbours": "O at 1.84, 1.92, 1.96 and 1.99 Å; H at 1.80 Å; nearest metal Zn at 2.87 Å", "from_the_defect_Å": 1.8, "in_the_perfect_film": "O at 1.85, 1.85, 1.96, 1.99 and 2.07 Å; nearest metal Zn at 2.88 Å", "moved_from_there_Å": 0.02, "initial-state_shift_in_r²SCAN_eV": 0.94, "of_which_the_change_from_the_perfect_film_eV": 0.72, "shift_with_the_hole_eV": {"r²SCAN": 0.75, "LAK": 0.8, "HSE06": 0.81}}], "other_atoms_within_4_Å": {"columns": "the atom (and its neighbours), its distance from the defect in Å, its initial-state shift in r²SCAN, and the change in that from the perfect film, in eV", "rows": ["In 1 (5 O and 1 H, was 6 O) 2.04 0.76 0.56", "In 4 (4 O and 1 H, was 5 O) 2.22 0.62 0.70", "O 108 (Ga3) 2.40 0.59 0.50", "O 123 (InGa2) 2.45 0.55 0.50", "O 112 (InGa2Zn) 2.96 1.17 0.19", "O 125 (InGa2) 2.97 0.39 0.26", "O 95 (InGaZn) 3.00 -0.13 0.24", "Ga 38 (4 O) 3.01 0.20 0.21", "O 158 (Ga2Zn) 3.08 0.51 0.16", "Ga 24 (4 O) 3.16 -0.38 0.14", "O 148 (InGa2) 3.20 0.50 0.11", "Ga 16 (4 O) 3.26 0.18 0.26", "O 113 (Ga2Zn) 3.33 -0.42 0.14", "O 116 (Ga2Zn2) 3.46 0.84 0.15", "O 153 (InZn3) 3.58 -0.04 0.18", "O 77 (GaZn2) 3.62 -0.24 0.18", "Ga 44 (4 O) 3.74 0.13 0.21"]}, "initial-state_shifts_in_r²SCAN_of_the_cell's_95_O": {"mean_change_from_the_perfect_film_of_the_12_within_4_Å_eV": 0.27, "greatest_eV": {"here": 1.17, "at_the_same_sites_in_the_perfect_film": 0.98}, "number_over_+0.8_eV": {"here": 3, "at_the_same_sites_in_the_perfect_film": 1}}, "rough_addition_to_the_shifts_beside_the_defect_if_it_were_alone,_with_no_background_or_free_carriers,_as_a_point_charge_in_the_film's_calculated_static_permittivity_eV": 0.23, "mean_seconds_for_one_hole_on_16_vCPUs,_with_the_last_two_starting_from_r²SCAN's_orbitals": {"the start in PBEsol": 262, "r²SCAN": 528, "LAK": 502, "HSE06": 2794}, "run_times": ["r²SCAN ground state, with core levels and field gradients, in VASP, 2 runs (168 atoms): 806 to 820 s each on 16 vCPUs (AMD EPYC, Intel Xeon).", "single points with a core hole in r²SCAN, then LAK, then HSE06, in VASP, 2 runs (168 atoms): 3,843 to 4,333 s each on 16 vCPUs (AMD EPYC, Intel Xeon).", "LAK ground state, with core levels and field gradients, in VASP (168 atoms): 769 s on 16 vCPUs (Intel Xeon).", "HSE06 ground state, with core levels and field gradients, in VASP (168 atoms): 3,565 s on 16 vCPUs (Intel Xeon)."]}